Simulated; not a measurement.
{"what": "Modifying a surface, as before an etch: H replaced by I, on Ge(110), with one H on each top Ge atom", "coverage": "9 exchanges in the cell, which is 6.6 per nm², or 3/2 for each (1×1) cell of the unreconstructed face", "series": "The coverage changes, through 1, 3, 6, 9 and 12 in the cell.", "method": "Plane-wave PAW DFT in our DFT code, with a smooth cutoff centred on 570 eV, a Γ-centred 3×3 mesh, a dipole correction, and Gaussian smearing of 0.02 eV, extrapolated to zero. Slabs and gases were relaxed in r²SCAN+rVV10. RPBE, rev-vdW-DF2 and HSE06 are single points on the r²SCAN+rVV10 structures and lattice, and of those only rev-vdW-DF2 has dispersion. The cell keeps the untreated lattice, so a modified layer can be strained. Energies have no zero-point, thermal or spin–orbit terms, and none is a barrier. Each slab's energy had a search for lower electronic states, spin-polarised ones included (a lighter one in HSE06). Each gas is the lowest of a few shapes, in each functional's own lowest spin, which needn't be the measured ground state.", "starting_surface": "Ge₆₀H₂₄, over 135.8 Å². The slab was cut from the bulk crystal, with 5 atomic layers and an H-capped back. The lowest layer and its H are held.", "search": "Basin hopping with short anneals, on the learned potentials PET-MAD-XS and PET-MAD-S (1.6), which have no spin, tried 10,767 structures, with the added atoms on the surface, in its bonds and beneath it. From the lowest, 200 more were tried on another learned potential. The lowest structures on like materials, at a lower coverage (repeated at other sites) and with other added elements were also tried here, first on a learned potential. The surface's own atoms could move, but none was added or lost beyond the exchange, which fixes only the net composition. A structure didn't count if a molecule had come off (but for a hydride that hydrogen bonds hold), if two like added atoms had bonded, if one lay among the held atoms, or if it stood over 6 Å above the starting top. DFT calculated 20 of them and relaxed 4, with PET-MAD-S choosing the optimiser's steps. The lowest in this cell needn't be the real surface's form, nor one that it can reach.", "known_errors": "This kind's check against measurements passed for structures, and missed for energies and levels. In r²SCAN+rVV10, 25 bond lengths of adatoms on metals, Si and Ge were off by a mean 1.3% (0.03 Å), and the commonest site was right in all 30 layers, though for I on Ni(100) the lowest structure was a rebuilt one, and not the measured overlayer. It overbound H, O, Cl and I on metals by a mean 12% of the bond to the free atom (0.41 eV in 14 cases, against a mark of 8%), and by 28% in the four with a halogen. On those 14, rev-vdW-DF2 erred by 12% and RPBE by 5%. They take the lowest calculated coverage, which can be below the measured one. In r²SCAN+rVV10, eight changes of a work function, ionisation energy or electron affinity were off by a mean 38% (0.51 eV, against a mark of 25%), and 11 of 12 measured signs were right. The largest error was 87% (2.6 eV), for O on diamond, where the search found a rebuilt layer that the real surface needn't have. No binding energy was checked on a semiconductor. Against nine measured enthalpies of reactions among main-group gases, the bare electronic energies were off by a mean 2% (0.16 eV) in r²SCAN+rVV10, 8% in RPBE, 5% in rev-vdW-DF2 and 2% in HSE06. Against four of tungsten's fluorides, which also lack spin–orbit coupling, r²SCAN+rVV10 overbound by a mean 7% (0.9 eV). Removal energies haven't been checked against measurements, and aren't etch rates. They can jump by several eV between coverages, with how well the hole heals. Of about 1,600 whose remaining atoms another calculation also reached, a fifth were over 10% lower with the rest in its lowest known form. RPBE's removal energies can be far below the others'. In one test each on Si, TiN and HfO₂, relaxing the slabs in RPBE at its own volume raised them by 1, 5 and 19% (up to 0.65 eV), which closed under a fifth of that difference. A second search, twice as hard and from another seed, ended over 0.05 eV a cell above or below the first in 3 of 78 plain overlayers, and in 33 of 76 rebuilt layers. Those 33 differed by a median 3% of the mean reaction energy (0.04 eV), and four by over 10%. On the same structures and one k-point, VASP differed from our DFT code by a mean 0.7% in both 173 reaction energies (0.01 eV) and 100 removal energies (0.03 eV). Lower structures can still have been missed. A rebuilt layer's shift of levels depends on the structure that its search ended in, which all the methods share. In 76 such layers a second search moved it by a mean 22% (0.24 eV) in r²SCAN+rVV10, and by up to 2 eV, with a change of sign. It moved 78 plain overlayers' shifts by a mean 4%, and seven of those by 0.05 to 0.5 eV.", "lowest_structure_in_r²SCAN+rVV10": "Back bonds broken in the cell, besides those of the atoms that were exchanged: 3. Added atoms that lie beneath a neighbour: 0. Atoms other than H, N, O, S and halogens that lie over 1.2 Å from the starting places that they best match: 3 Ge (up to 3.8 Å). New bonds among the surface's own atoms: 3 Ge–Ge.", "reaction_energies_eV (negative is downhill)": [{"reaction": "H(surface) + HI(g) → I(surface) + H₂(g)", "mean_from_the_starting_surface": {"r²SCAN+rVV10": -0.77, "RPBE": -0.41, "rev-vdW-DF2": -0.79, "HSE06": -0.49}, "methods_on_its_sign": "they agree", "mean_from_6_to_9_in_the_cell": {"r²SCAN+rVV10": -0.46, "RPBE": -0.28, "rev-vdW-DF2": -0.55, "HSE06": -0.23}}, {"reaction": "H(surface) + 1/2 I₂(g) → I(surface) + 1/2 H₂(g)", "mean_from_the_starting_surface": {"r²SCAN+rVV10": -0.81, "RPBE": -0.45, "rev-vdW-DF2": -0.8, "HSE06": -0.57}, "methods_on_its_sign": "they agree"}], "taking_off_an_atom": {"about": "The energy to take one atom of the surface into the gas, alone or with ligands from within 5 Å. PET-MAD-S ranked up to 12 unlike atoms that have enough within that reach, mostly with only their own and the nearest others, and DFT relaxed what the easiest of those left behind. That had no further search, so each value is an upper bound on its reaction's energy in this cell. A lone atom was taken from a modified site. Bonds and moves are net changes, since a like atom can drop into the hole. Only these products were tried.", "from_this_surface": [{"leaves_as": "GeI(g)", "its_unpaired_electrons_in_r²SCAN+rVV10": 1, "energy_eV": {"r²SCAN+rVV10": 4.31, "RPBE": 2.6, "rev-vdW-DF2": 3.6, "HSE06": 3.84}, "methods_on_the_sign": "they agree", "bonds_cut": {"Ge–Ge": 3}, "net_bonds_gained_by_the_rest": {"Ge–Ge": 1}, "its_ligands": "It had 1 of its 1 ligand already.", "atoms_tried": 6, "largest_move_of_the_rest_Å": 1.13, "doubts": ["Some of these results are doubtful; see the notes after them."], "notes_on_the_results": {"doubts": ["In HSE06 the program warned of: unconfirmed state."]}}, {"leaves_as": "GeI₂(g)", "its_unpaired_electrons_in_r²SCAN+rVV10": 0, "energy_eV": {"r²SCAN+rVV10": 3.27, "RPBE": 0.71, "rev-vdW-DF2": 2.27, "HSE06": 2.5}, "methods_on_the_sign": "they agree", "bonds_cut": {"Ge–Ge": 3, "Ge–I": 1}, "net_bonds_gained_by_the_rest": {"Ge–Ge": 2}, "its_ligands": "It had 1 of its 2 ligands, and took 1 from other atoms.", "atoms_tried": 6, "largest_move_of_the_rest_Å": 1.17, "doubts": ["Some of these results are doubtful; see the notes after them."], "notes_on_the_results": {"doubts": ["It has little or no gap in r²SCAN+rVV10, and the mesh was chosen for a slab with one."]}}, {"leaves_as": "GeI₄(g)", "its_unpaired_electrons_in_r²SCAN+rVV10": 0, "energy_eV": {"r²SCAN+rVV10": 4.39, "RPBE": 1.19, "rev-vdW-DF2": 3.37, "HSE06": 3.18}, "methods_on_the_sign": "they agree", "bonds_cut": {"Ge–Ge": 3, "Ge–I": 3}, "net_bonds_gained_by_the_rest": {"Ge–Ge": 1}, "its_ligands": "It had 1 of its 4 ligands, and took 3 from other atoms.", "atoms_tried": 3, "largest_move_of_the_rest_Å": 0.94, "doubts": ["Some of these results are doubtful; see the notes after them."], "notes_on_the_results": {"doubts": ["It has little or no gap in r²SCAN+rVV10, and the mesh was chosen for a slab with one."]}}], "from_the_starting_surface": [{"leaves_as": "GeH(g)", "its_unpaired_electrons_in_r²SCAN+rVV10": 1, "energy_eV": {"r²SCAN+rVV10": 5.27, "RPBE": 4.0, "rev-vdW-DF2": 4.51, "HSE06": 5.09}, "methods_on_the_sign": "they agree", "bonds_cut": {"Ge–Ge": 3}, "net_bonds_gained_by_the_rest": {"Ge–Ge": 2}, "its_ligands": "It had 1 of its 1 ligand already.", "atoms_tried": 2, "largest_move_of_the_rest_Å": 1.29, "doubts": ["Some of these results are doubtful; see the notes after them."], "notes_on_the_results": {"doubts": ["It has little or no gap in r²SCAN+rVV10, and the mesh was chosen for a slab with one."]}}]}, "the_modified_layer": {"about": "All in r²SCAN+rVV10, as means over each group. For the surface's own atoms, two numbers are the values before and after the modification. Bonds are judged by distance. A back bond joins two of the starting surface's atoms, other than H and terminal groups, and counts as broken once it's 25% longer or another atom has gone into it. ICOHP (more negative for a stronger covalent bond, and not a bond energy) and the bond order ICOBI come from our DFT code's own, still provisional projection, and compare only between bonds of the same elements. Bader's charges are left out where their basins are in doubt. Löwdin's depend on the projection, and show only trends.", "added_atoms": [{"atoms": "9 I, bonded to 1 Ge", "height_over_those_Å": 1.95, "Bader_charge_e": -0.28, "Löwdin_charge_e": -0.04, "I–Ge": {"length_Å": 2.529, "ICOHP_eV": -5.1, "ICOBI": 0.94}}], "lowest_and_highest_added_atom_over_the_starting_top_Å": [0.22, 2.55], "mean_distance_to_the_nearest_like_added_atom_Å": {"I": 3.75}, "the_surface's_atoms": [{"atoms": "9 Ge, bonded to 1 I of the added atoms", "rise_Å": 0.61, "Bader_charge_e": [0.31, 0.27], "change_of_Löwdin_charge_e": 0.04, "back_bonds_an_atom": {"before": 3.0, "kept": 2.7, "broken": 0.3, "new": {"Ge": 0.3}}, "kept_back_bonds": {"to": "Ge", "length_Å": [2.432, 2.454], "ICOHP_eV": [-5.32, -5.07], "ICOBI": [0.921, 0.85]}}], "broken_back_bonds_in_the_cell": 3}, "levels_eV": {"about": "The edges are the highest filled and lowest empty levels on the mesh, from the vacuum over the top face. The whole slab's are often states of its untreated back, so the upper half's take only levels with a third or more of their weight above about the starting slab's middle, and can jump by 1 eV or more as a level crosses that share. They are a thin slab's, which may be surface states, and aren't the bulk's ionisation energy or electron affinity.", "edges": {"r²SCAN+rVV10": {"before": {"whole_slab": [-4.43, -3.41], "upper_half": [-4.43, -3.41]}, "after": {"whole_slab": [-5.28, -4.39], "upper_half": [-5.28, -4.39]}}, "HSE06": {"before": {"whole_slab": [-4.59, -3.19], "upper_half": [-4.59, -3.19]}, "after": {"whole_slab": [-5.51, -4.22], "upper_half": [-5.51, -4.22]}}}, "rise_of_the_vacuum_level_over_the_held_atoms'_potential": {"r²SCAN+rVV10": 0.86, "RPBE": 0.77, "rev-vdW-DF2": 0.77, "HSE06": 0.9}}, "other_structures": {"others_that_r²SCAN+rVV10_relaxed_to_within_0.01_to_0.2_eV_a_cell": 1, "some_with_other_sites_or_bonds (which needn't be the next lowest)": [{"r²SCAN+rVV10_energy_above_this_one_eV_a_cell": 0.2, "added_atoms": "9 I bonded to 1 Ge. Broken bonds of the surface's own: 0."}]}, "structure": {"about": "Relaxed in r²SCAN+rVV10, in Cartesian Å, and without its 48 deepest atoms.", "cell": [[12.0, 0.0, 0.0], [0.0, 11.313, 0.0], [0.0, 0.0, 30.0]], "added": ["I 10.00 5.19 15.00", "I 6.00 5.19 15.00", "I 2.00 5.18 15.00", "I 4.00 9.28 13.57", "I 8.00 9.28 13.57", "I 0.00 9.28 13.57", "I 4.00 1.47 12.66", "I 8.00 1.47 12.66", "I 12.00 1.47 12.66"], "others": ["Ge 10.00 4.97 12.50", "Ge 6.00 4.97 12.50", "Ge 2.00 4.97 12.50", "Ge 8.00 3.80 11.69", "Ge 12.00 3.80 11.69", "Ge 4.00 3.80 11.69", "Ge 4.00 8.33 11.20", "Ge 8.00 8.33 11.20", "Ge 0.00 8.33 11.20", "Ge 6.00 6.96 11.11", "Ge 10.00 6.96 11.11", "Ge 2.00 6.96 11.11", "H 2.00 0.94 10.42", "H 6.00 0.94 10.42", "H 10.00 0.94 10.42", "Ge 4.00 9.91 9.29", "Ge 8.00 9.91 9.29", "Ge 0.00 9.91 9.29", "Ge 4.00 4.25 9.23", "Ge 8.00 4.25 9.23", "Ge 0.00 4.25 9.23", "Ge 2.00 11.29 9.22", "Ge 6.00 11.29 9.22", "Ge 10.00 11.29 9.22", "Ge 2.00 5.66 9.06", "Ge 6.00 5.66 9.06", "Ge 10.00 5.66 9.06"]}, "run_times": ["r²SCAN+rVV10 relaxation of the starting surface in our DFT code, with other functionals' single points (84 atoms): 1,181 s on 16 vCPUs (AMD EPYC).", "r²SCAN+rVV10 relaxations of a gas in our DFT code, with other functionals' single points, 7 runs (2 to 5 atoms): 29 to 588 s each on 8 vCPUs (AMD EPYC).", "relaxations with the treatment undone, on the learned potential PET-MAD-S (1.6): 76 s on 16 vCPUs (AMD EPYC).", "r²SCAN+rVV10 relaxations of the surfaces that products leave behind, in our DFT code, with other functionals' single points (82 atoms): 1,580 s on 16 vCPUs (AMD EPYC).", "HSE06 single points in our DFT code, from r²SCAN+rVV10's states, 2 runs (82 to 84 atoms): 108 to 242 s each on one H100.", "a look for atoms to remove, on the learned potential PET-MAD-S (1.6): 17 s on 16 vCPUs (Intel Xeon).", "basin hopping on the learned potentials PET-MAD-XS and PET-MAD-S (1.6), 2 runs (84 atoms): 1,145 to 1,864 s each on 16 vCPUs (AMD EPYC, Intel Xeon).", "random changes to structures, with no calculation: 6 s on 4 vCPUs (AMD EPYC).", "relaxations with a learned potential, and not DFT, 3 runs (84 atoms): 1 to 10 s each on one shared H100.", "r²SCAN+rVV10 relaxations of a coverage's candidates in our DFT code, with other functionals' single points (84 atoms): 2,592 s on 16 vCPUs (AMD EPYC).", "r²SCAN+rVV10 relaxations of the surfaces that products leave behind, in our DFT code, with other functionals' single points (82 atoms): 11,338 s on 32 vCPUs (Intel Xeon 6975P-C).", "a look for atoms to remove, on the learned potential PET-MAD-S (1.6): 38 s on 32 vCPUs (AMD EPYC 9755)."]}